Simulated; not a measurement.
{"formula": "Ag2CdGeS4", "space_group": "Pna2_1", "property": "spontaneous polarisation and its reversal", "method": {"name": "r²SCAN, by the Berry phase along a path from a relaxed non-polar structure, at 0 K", "program": "The DFT code, with our own scripts for that structure, the path, the branch and the barrier", "known_error": "No measurement tests this route's polarisation, but those of 22 ferroelectric phases were typically 28% from the measured ones in our tests."}, "notes": ["The polarisation by this route is the change from the reference, a non-polar structure halfway to the reversed crystal, on the one branch that the Berry phase follows over 11 points of a path from there to the crystal, which are interpolated and not relaxed. It is the charge that this route carries, and one that moves other atoms, or turns whole molecules, can give another size or the opposite sign.", "The reference was relaxed with its symmetry held, and is given with its own axes, origin and order of sites.", "The reference is the top of the path. Another route could be easier.", "The ideal field comes from the path's steepest slope of the energy against the polarisation, with the whole crystal turning over at once. Real crystals switch at far lower fields, by moving the walls between domains, if they don't break down first.", "Of six far references that were found, DFT was given only the two that a learned potential, PET-OMat, chose after relaxing each itself. No value here is the potential's.", "References were sought only in the crystal's primitive cell. An antipolar order that needs a larger cell wasn't tried, and could lie far lower, even below the crystal.", "The remaining notes are on the crystal's structure and ground state.", "r²SCAN puts Cu's and Ag's filled d levels too high, so such a compound's gap is typically 0.6 to 1.1 eV too narrow, and can close."], "caution": "Some of these results are doubtful; see the notes after them.", "structure": {"cell": {"a": 13.821, "b": 8.041, "c": 6.639}, "sites": [["Ag", "4a", 0.0758, 0.2413, 0], ["Ag", "4a", 0.1604, 0.9995, 0.482], ["Cd", "4a", 0.1583, 0.4877, 0.4908], ["Ge", "4a", 0.0902, 0.7424, 0.9971], ["S", "4a", 0.0606, 0.2417, 0.615], ["S", "4a", 0.092, 0.7455, 0.6621], ["S", "4a", 0.164, 0.5132, 0.1074], ["S", "4a", 0.1648, 0.973, 0.1041]], "relaxed_in": "r²SCAN", "starting_structure": "a calculated one from the Materials Project"}, "values": {"spontaneous_polarisation_μC_per_cm2": null, "switching_barrier_upper_bound_meV_per_atom": 175, "polar_well_depth_upper_bound_meV_per_atom": 150, "ideal_switching_field_upper_bound_MV_per_cm": 48.7, "polarisation_by_this_route_μC_per_cm2": 58.5, "its_components_along_the_axes_μC_per_cm2": {"c": -58.5}, "quanta_between_branches_μC_per_cm2": {"c": 14.4}, "shifts_along_the_polarisation_Å": {"Ag1": 0.81, "Ag2": 0.93, "Cd": 0.87, "Ge": 0.83, "S1": 0.05, "S2": -0.27, "S3": 0.1, "S4": 0.12}, "reference_band_gap_eV": 0.71, "reference_energy_above_the_crystal_meV_per_atom": 175, "reference_structure": {"space_group": "Pnma", "cell": {"a": 13.095, "b": 5.479, "c": 9.814}, "sites": [["Ag", "4c", 0.0461, 0.25, 0.1167], ["Ag", "4c", 0.3276, 0.25, 0.5021], ["Cd", "4c", 0.3889, 0.25, 0.9875], ["Ge", "4c", 0.0906, 0.25, 0.7481], ["S", "4c", 0.1284, 0.25, 0.5272], ["S", "4c", 0.1778, 0.25, 0.9419], ["S", "4c", 0.3893, 0.25, 0.245], ["S", "4c", 0.422, 0.25, 0.7322]]}}, "ground_state": {"method": "r²SCAN", "program": "dft", "energy_above_hull_meV_per_atom": 0, "magnetic_order": "none"}, "notes_on_the_results": {"notes": ["The polarisation is given as this route's and not as the crystal's, since the route breaks covalent bonds of Ge and S, and so doesn't show that a field could reverse the crystal.", "The shifts of the crystal's sites run from the reference to the crystal, and are measured from the mean of the S atoms. The largest shift in any direction is 1.35 Å, of Ag.", "The path has a gap at every point that was calculated.", "Another reference, in space group Pnma, lies 150 meV per atom above the crystal, so the polar well is at most that deep. Its unrelaxed path's barrier is 187 meV per atom. By that route the polarisation would be 0.8 μC/cm² along −c, since other atoms end in other places, and so more or less charge is carried across the crystal.", "Another reference, in space group P2_1/m, lies 154 meV per atom above the crystal. Its unrelaxed path's barrier is 198 meV per atom. By that route the polarisation would be 0.8 μC/cm² along −c, since other atoms end in other places, and so more or less charge is carried across the crystal.", "Another reference, in space group Pnma, lies 190 meV per atom above the crystal. Its unrelaxed path's barrier is 275 meV per atom. By that route the polarisation would be 0.8 μC/cm² along −c, since other atoms end in other places, and so more or less charge is carried across the crystal.", "The search went on to far references, which take a large shear, or a shift of over 1.2 Å for some atom or 0.56 Å as a root mean square. Their paths' values are printed only for comparison, since a real crystal may well not switch by so long a route.", "A far one, in space group Pccn, lies 166 meV per atom above the crystal. Its unrelaxed path's barrier is 252 meV per atom, and it carries 15.2 μC/cm².", "A far one, in space group P2/c, lies 271 meV per atom above the crystal. It gives no polarisation, since it has no gap, or one under 0.15 eV, in r²SCAN (whose gaps are usually too narrow).", "References in which each separate covalent group keeps its own atoms were tried too."]}, "run_times": {"this_property": ["r²SCAN relaxation, 6 runs (32 atoms): from 16 s (36 k-points, 3 steps) to 90 s (60 k-points, 11 steps) on 16 vCPUs (AMD EPYC), summing to 5.1 min.", "r²SCAN relaxation, 10 runs (32 atoms): from 59 s (18 k-points, 2 steps) to 6.3 min (18 k-points, 19 steps) on 4 vCPUs (Intel Xeon), summing to 35 min.", "r²SCAN single point, 3 runs (32 atoms): from 22 s (60 k-points) to 45 s (144 k-points) on 16 vCPUs (AMD EPYC), summing to 90 s.", "r²SCAN single point, 5 runs (32 atoms): from 2.5 min (75 k-points) to 2.8 min (60 k-points) on 4 vCPUs (Intel Xeon), summing to 13 min.", "r²SCAN single point with band energies, 6 runs (32 atoms): from 57 s (18 k-points, bands at 22 k-points) to 6.7 min (18 k-points, bands at 4 k-points) on 4 vCPUs (Intel Xeon), summing to 19 min.", "r²SCAN single point with band energies, 5 runs (32 atoms, 36 k-points): from 9 s (bands at 4 k-points) to 39 s (bands at 72 k-points) on 16 vCPUs (AMD EPYC), summing to 2.0 min.", "r²SCAN single point with Berry-phase polarisation, 65 runs (32 atoms): from 4.3 min (30 k-points) to 21 min (32 k-points) on 4 vCPUs, summing to 10 h.", "The learned potential PET-OMat, screening of polarisation-switching paths (32 atoms, 6 paths): 69 s on 4 vCPUs (AMD EPYC).", "Together these used 48 vCPU-hours."]}}